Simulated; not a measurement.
{"formula": "BaNd2CoO5", "space_group": "Immm", "property": "refractive index and optical absorption", "method": {"name": "r²SCAN+U by independent particles, moved to HSE06's gap, without excitons, local fields, phonons or spin–orbit coupling", "program": "our DFT code", "known_error": "We have no test on magnets or with 4f electrons held in the core, and in our tests on 54 other crystals with direct gaps over 1.2 eV, it missed the refractive index measured below the gap by 3% on average."}, "notes": ["In a magnet one shift for all transitions is crude, and those within an ion's own shell, which colour many such crystals, are missing. The 4f electrons of Nd are held in the core, so every transition from or to them is missing, and the real crystal can absorb light below these onsets.", "The onsets share the error of HSE06's gap. In our tests on 44 magnetic insulators of 3d metals, HSE06 missed the measured gap, mostly an edge of absorption, by 0.7 eV on average, and was usually too wide.", "The remaining notes are on the crystal's structure and ground state.", "Nd is calculated as trivalent, with its 4f electrons held in the core, so their moment and levels are left out. Its PAW file is pslibrary's, regenerated with an added f projector that was set by agreement with VASP.", "In our tests on oxides, the gap in r²SCAN with a U missed measured ones by 0.5 eV on average, and was about as often too wide as too narrow.", "r²SCAN+U can choose the wrong magnetic order, or give one to a crystal that really has none."], "caution": "Some of these results are doubtful; see the notes after them.", "structure": {"cell": {"a": 3.818, "b": 5.963, "c": 11.87}, "sites": [["Ba", "2a", 0, 0, 0], ["Nd", "4j", 0.5, 0, 0.2971], ["Co", "2c", 0.5, 0.5, 0], ["O", "2d", 0.5, 0, 0.5], ["O", "8l", 0, 0.2428, 0.3543]], "relaxed_in": "r²SCAN+U (U = 2.3 eV on Co)", "starting_structure": "a measured one from the Crystallography Open Database"}, "values": {"refractive_index_at_long_wavelengths": 2.06, "electronic_permittivity": 4.25, "refractive_index_at_589_nm": 2.11, "refractive_index_at_589_nm_by_polarisation": {"along a": 2.12, "along b": 2.09, "along c": 2.12}, "birefringence_at_long_wavelengths": 0.03, "birefringence_at_589_nm": 0.036, "abbe_number": 30, "onset_of_direct_absorption_at_1_per_μm_eV": 3.78, "onset_above_band_gap_eV": 0.75, "onset_of_direct_absorption_at_10_per_μm_eV": 5.04, "direct_absorption_at_589_nm_per_μm": 0, "efficiency_of_an_ideal_solar_cell_0.5_μm_thick_by_direct_absorption_percent": 0.7}, "ground_state": {"method": "r²SCAN+U", "program": "our DFT code", "energy_above_hull_meV_per_atom": 0, "magnetic_order_without_4f_moments": "antiferromagnetic"}, "notes_on_the_results": {"notes": ["Every transition is moved up by 0.80 eV, which makes the least direct gap 3.03 eV, as in HSE06. That is also its band gap.", "The transition across r²SCAN+U's least direct gap is forbidden or nearly so: its Kane energy 2|p|²/m is under 0.01 eV. No transition at that point up to 3.0 eV higher has a mean Kane energy of 1 eV.", "Direct absorption that is under 1 per μm, but can still matter in a thick piece, begins at the least direct gap of 3.03 eV.", "Some polarisation reaches 1 per μm at 3.58 eV, and at 3.95 eV all of them do, a spread of 0.37 eV. By axis, it is first reached at 3.59 eV along a, 3.95 eV along b and 3.65 eV along c.", "Up to 10 eV, the mean ε₂, smoothed, has a peak of 6.7 at 8.8 eV.", "Sunlight (AM1.5G) offers 1.7 mA/cm² above the band gap of 3.03 eV, of which a film 500 nm thick on a mirror, with no reflection at its front, absorbs 0.3. With only the radiative loss of a perfect absorber with that gap, a film's efficiency would be 0.7%.", "The order of its spins splits polarisations that the given structure makes alike, so the spread of the onsets is unsure, and the birefringence may owe something to that order."]}, "run_times": {"this_property": ["Our DFT code, HSE06 single point with band energies (18 atoms, 30 k-points, bands at 4 k-points, spin-polarised): 4.3 min on 16 vCPUs (AMD EPYC).", "Our DFT code, r²SCAN+U single point with independent-particle optics, 2 runs (18 atoms, 162 k-points, spin-polarised): 41 s (1 k-point for the optics, 67 empty bands) and 14 min (97 empty bands) on 16 vCPUs (AMD EPYC).", "Together these used 5.1 vCPU-hours."]}}